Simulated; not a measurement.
{"formula": "Ti3W(PO4)6", "space_group": "R3", "property": "point defect", "of": {"defect": "Ti vacancy", "site": ["Ti", "3a", 0, 0, 0.2187]}, "method": {"name": "HSE06 supercell at one k-point, with the atoms held where r²SCAN left them after a search in PBEsol, and corrected for its size", "program": "VASP 6.6.1, with our DFT code for the band gap and the permittivities, and pydefect 0.10.1 for the correction", "known_error": "This sort of defect wasn't checked systematically, but donors' levels deeper than 0.1 eV were 0.3 eV from measured ones on average, and anion vacancies' 0.5 eV; it binds localised holes less deeply than our study in r²SCAN, by up to 2 eV in the widest gaps."}, "notes": ["The remaining notes are on the crystal's structure and ground state.", "The gap in r²SCAN is typically 20 to 30% too narrow, by our tests."], "caution": "Some of these results are doubtful; see the notes after them.", "values": {"stable_charges": null, "transition_levels": null}, "structure": {"cell": {"a": 8.517, "c": 21.923}, "sites": [["Ti", "3a", 0, 0, 0], ["Ti", "3a", 0, 0, 0.2187], ["Ti", "3a", 0, 0, 0.5019], ["W", "3a", 0, 0, 0.7184], ["P", "9b", 0.0005, 0.7229, 0.1106], ["P", "9b", 0.0009, 0.2849, 0.6078], ["O", "9b", 0.0159, 0.8235, 0.0522], ["O", "9b", 0.0147, 0.8263, 0.7671], ["O", "9b", 0.0477, 0.2029, 0.5546], ["O", "9b", 0.0569, 0.2095, 0.267], ["O", "9b", 0.1528, 0.4776, 0.6178], ["O", "9b", 0.1607, 0.478, 0.3336], ["O", "9b", 0.1711, 0.7119, 0.1207], ["O", "9b", 0.1809, 0.7215, 0.8319]], "relaxed_in": "r²SCAN", "starting_structure": "a calculated one from the Materials Project"}, "ground_state": {"method": "r²SCAN", "program": "our DFT code", "energy_above_hull_meV_per_atom": 2, "magnetic_order": "none"}, "notes_on_the_results": {"notes": ["Charges from +4 to −4 were calculated, in a supercell of 102 atoms whose images lie 8.8 Å apart. There, at one mean-value k-point, away from Γ, VASP relaxed 68 defect structures with PBEsol, and then, with r²SCAN, the best at each charge that the defect held. A relaxation stops, often at its first step in the second functional, once it is predicted to gain under 4 meV more in the first or 8 meV in the second, and that gain is counted. One that runs out of steps may have up to 50 meV left. The size correction (after Kumagai and Oba) uses a static permittivity of 12.8 to 13.5 by axis. Of three sites it is on the one that is lowest at a charge of −4, by 0.40 and 0.82 eV in PBEsol. Its other charges were started only there, and on another site its levels may differ.", "VASP then ran HSE06 on ten of the defect's structures and on the perfect cell, with the atoms held. Those are the states that were stable in r²SCAN or might become so, and the hybrid hasn't tested any other charge. The valence-band top is the perfect cell's highest level, moved by r²SCAN's step from its k-point to the true top, and the gap of 3.9 eV is HSE06's by our DFT code. These values leave out spin–orbit coupling, which narrows the ground state's gap by 0.09 eV.", "Its levels in HSE06 aren't settled, since not every run finished soundly.", "Counting from the valence-band top, the study from r²SCAN's energies, in the same gap, has (+3/+2) at 1.15 eV; (+2/+1) at 1.18 eV; (+1/0) at 1.43 eV; (0/−1) at 1.55 eV; (−1/−3) unsettled at 2.03 eV; (−3/−4) at 2.48 eV. That study's energy at a charge of −3 isn't plain r²SCAN's, whose self-interaction tends to spread a carrier. The trapped hole's energy is taken from its orbital, as calculated in the same structure without that carrier.", "These further numbers aren't settled. By HSE06's own states, at +3, +2, +1, 0, −1, −3 and −4, (+3/+1) lies 1.15 eV above the valence-band top, (+1/−3) lies 1.90 eV above the valence-band top and (−3/−4) lies 1.58 eV below the conduction-band bottom."]}, "run_times": {"this_property": ["Our DFT code, r²SCAN single point (34 atoms, 3×3×3 k-mesh): 19 s on 4 vCPUs (AMD EPYC).", "Our DFT code, HSE06 single point with band energies (34 atoms, 3×3×3 k-mesh, bands at 3 k-points): 3.2 min on 16 vCPUs (AMD EPYC).", "Our DFT code, r²SCAN single point with band energies (34 atoms, 50 k-points, bands at 4 k-points): 11 s on 16 vCPUs (AMD EPYC).", "Our DFT code, r²SCAN DFPT Γ-point phonons, permittivity and Born charges with their ground state (34 atoms, 50 k-points, further k-points of its own for the field's response): 2.6 min on 16 vCPUs (AMD EPYC).", "pydefect, finite-size charge corrections, 80 runs: 2 to 9 s each on 4 vCPUs, summing to 3.8 min.", "Its runs, timed or not, include those on the perfect crystal, and the semilocal search for the defect's structures."]}}